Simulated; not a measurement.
{"formula": "LiCu2Sn", "space_group": "P6_3/mmc", "property": "plasma frequency and Fermi velocity", "method": {"name": "r²SCAN", "program": "The DFT code and BoltzTraP2 26.3.1", "known_error": "In our tests on 28 metals, its plasma frequencies missed the measured ones by 13% in the median and were mostly too high, most of all in the magnets Fe and FeSn, at 1.7 and 2.6 times the measured."}, "notes": ["BoltzTraP2 interpolated the bands from 819 irreducible k-points. The sums over the Fermi surface are at 300 K, without spin–orbit coupling. The plasma frequency is Drude's, unscreened. All electrons are taken to have one mean free path λ, which isn't calculated. Correlations that make electrons heavier are left out."], "caution": "The crystal's structure or ground state is in some doubt; see the notes after the results.", "structure": {"cell": {"a": 4.277, "c": 7.567}, "sites": [["Li", "2a", 0, 0, 0], ["Cu", "4f", "1/3", "2/3", 0.5896], ["Sn", "2c", "1/3", "2/3", 0.25]], "relaxed_in": "r²SCAN", "starting_structure": "a calculated one from the Materials Project"}, "values": {"plasma_frequency_eV": 6.05, "rms_fermi_velocity_1e5_m_per_s": 9.95, "resistivity_times_mean_free_path_1e-16_ohm_m2": 13.6, "lowest_plasma_frequency_eV": 5.97, "highest_plasma_frequency_eV": 6.19, "resistivity_times_mean_free_path_along_best_axis_1e-16_ohm_m2": 13.0, "resistivity_times_mean_free_path_along_worst_axis_1e-16_ohm_m2": 13.9}, "ground_state": {"method": "r²SCAN", "program": "dft", "energy_above_hull_meV_per_atom": 15, "magnetic_order": "none"}, "notes_on_the_results": {"notes": ["The plasma frequency is 5.97 eV in the ab plane and 6.19 along c, with a root mean square of 6.05. On their own k-mesh, these sums have 0.21 states per eV and atom at the Fermi level.", "The resistivity times λ is 13.9 × 10⁻¹⁶ Ω m² in the ab plane and 13.0 along c, with a harmonic mean of 13.6.", "The remaining notes are on the crystal's structure and ground state.", "Learned potentials relaxed some other structures of this formula and put them higher, and DFT didn't calculate them, so one may still be lower."]}, "run_times": {"this_property": ["r²SCAN single point with band energies, 2 runs (8 atoms, 486 k-points): 12 s (bands at 64 k-points) and 23 s (bands at 135 k-points) on 4 vCPUs (AMD EPYC).", "r²SCAN single point with band energies, 5 runs (8 atoms, 486 k-points): from 8 s (bands at 320 k-points) to 13 s (bands at 819 k-points) on 16 vCPUs (AMD EPYC), summing to 48 s.", "BoltzTraP2, band interpolation and Boltzmann transport, 4 runs (8 atoms, 5 bands): from 10 s (64 irreducible k-points) to 16 s (819 irreducible k-points) on 4 vCPUs (Intel Xeon), summing to 50 s.", "Together these used 18 vCPU-minutes."]}}